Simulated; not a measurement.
{"formula": "MnGeF4", "space_group": "C2/c", "property": "relaxed structure and formation energy", "method": {"name": "r²SCAN+U (U = 1.7 eV on Mn)", "program": "dft", "known_error": "On oxides and halides with a U in our tests, it missed measured formation enthalpies by 0.03 eV per atom and volumes by 1% on average. Its competing phases and elements may have used any of our builds. Put on one zero, their energies agreed within 0.13 meV per atom in nine of ten, but about one magnetic run in fifty ended in another state."}, "notes": ["A learned potential took the relaxation's first steps, and DFT finished it. No distortion of lower symmetry was looked for, except any that an order of spins or orbitals brings, so the crystal may be unstable against one.", "The hull is built from a list of measured and predicted phases of these elements, in the same method. Most of those were relaxed by a learned potential and then loosely by DFT, which in a few left the potential's cell as it was.", "The energies of the metals with a U, and of O₂, F₂ and Cl₂, each have a shift that is fitted to measured formation enthalpies.", "In our tests on fluorides of Cr and Co, the method favoured the metal's higher valence by about 0.2 eV per metal atom, which bears on the energy above the hull.", "A label such as F1 counts that element's sites, in the structure's order.", "The formation energy is relative to Mn's fitted energy, diamond Ge and F₂'s fitted energy.", "Our list of phases has no other structure of this formula, so none was compared.", "Its gap is called direct or indirect in the zone of the magnetic cell, which is twice as large as the crystal's primitive cell and folds its bands.", "In our tests on five chlorides and bromides, the gap in r²SCAN with a U was up to 1.5 eV too narrow. We have tested no fluoride, whose gap may be several eV too narrow.", "r²SCAN+U can choose the wrong magnetic order, or give one to a crystal that really has none."], "values": {"formation_energy_eV_per_atom": -2.459, "energy_above_hull_meV_per_atom": 160, "band_gap_eV": 3.23, "gap_is_direct": false, "least_direct_gap_eV": 3.49, "density_g_per_cm3": 4.12, "volume_Å3_per_atom": 13.67, "magnetic_order": "antiferromagnetic", "kind_of_order_is_decided_in_this_method": true, "net_moment_μB_per_formula_unit": 0.0, "dimensions_of_bonding": 3, "is_polar": false, "nearest_neighbours_Å": {"Ge–F": 2.07, "Mn–F": 2.08}, "neighbours": {"Mn": "6 F (2 at 2.08, 2 at 2.13 and 2 at 2.17 Å)", "Ge": "6 F (2 at 2.07, 2 at 2.35 and 2 at 2.46 Å, the nearest two 92° apart) [2 more F at 2.83 Å]", "F1": "2 Ge at 2.07 and 2.35 Å and 1 Mn at 2.17 Å", "F2": "2 Mn at 2.08 and 2.13 Å (101° apart) and 1 Ge at 2.46 Å"}, "shortest_distances_of_other_pairs_Å": {"Mn–Mn": 3.25, "Ge–Ge": 3.55, "Mn–Ge": 3.71}, "lowest_mixture_of_other_formulas": [{"formula": "MnGeF6", "space_group": "R-3", "share_of_atoms": 0.667, "formation_energy_eV_per_atom": -2.821, "structure_is_by_analogy": true}, {"formula": "MnF2", "space_group": "P4_2/mnm", "share_of_atoms": 0.25, "formation_energy_eV_per_atom": -2.953, "structure_is_from": "the Materials Project"}, {"formula": "Ge", "share_of_atoms": 0.083}], "energy_above_that_mixture_meV_per_atom": 160}, "structure": {"cell": {"a": 7.267, "b": 11.093, "c": 5.315, "beta": 130.01}, "sites": [["Mn", "4e", 0, 0.0844, 0.25], ["Ge", "4e", 0, 0.6517, 0.25], ["F", "8f", 0.1376, 0.2183, 0.1112], ["F", "8f", 0.2285, 0.0334, 0.7425]], "relaxed_in": "r²SCAN+U (U = 1.7 eV on Mn)", "before_relaxation": {"source": "a calculated one from the Alexandria database", "space_group": "C2/c", "cell": {"a": 7.373, "b": 11.299, "c": 5.363, "beta": 131.16}, "sites": [["Mn", "4e", 0, 0.088, 0.25], ["Ge", "4e", 0, 0.6493, 0.25], ["F", "8f", 0.1561, 0.2159, 0.1394], ["F", "8f", 0.2333, 0.0337, 0.7557]]}}, "notes_on_the_results": {"notes": ["Through its 6 F, Mn shares edges with 2 Mn, and corners with 8 Ge. Through its 6 F, Ge shares edges with 2 Ge, and corners with 8 Mn.", "The relaxed crystal is itself among the listed phases, one from Alexandria.", "Occupations of the d shells' natural orbitals, out of 1 for each spin, with U = 1.7 eV on Mn: Mn, majority 1.00 × 3, 0.99 × 2 and minority 0.07, 0.06, 0.03 × 2, 0.02."]}, "run_times": {"relaxation_and_ground_state": ["The learned potential PET-OMat, first guess at the structure, which DFT may not use (12 atoms): 10 s on 4 vCPUs (AMD EPYC).", "r²SCAN+U single point, 9 runs (spin-polarised): from 8 s (12 atoms, 36 k-points, light settings) to 15 s (12 atoms, 60 k-points) on 4 vCPUs (Intel Xeon), summing to 96 s.", "r²SCAN+U single point, 6 runs (24 atoms, spin-polarised, light settings): from 6 s to 9 s (both of those: 24 k-points) on 16 vCPUs, summing to 41 s.", "r²SCAN+U relaxation, 3 runs (spin-polarised): from 15 s (12 atoms, 224 k-points, 2 steps) to 18 s (24 atoms, 112 k-points, 2 steps) on 16 vCPUs (AMD EPYC), summing to 51 s.", "r²SCAN+U single point with band energies, 2 runs (24 atoms, 112 k-points, spin-polarised): 24 s (bands at 32 k-points) and 35 s (bands at 95 k-points) on 16 vCPUs.", "Together these used 47 vCPU-minutes."]}}